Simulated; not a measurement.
{"formula": "LaScF6", "space_group": "Fm-3m", "property": "spin–orbit splittings at the band edges", "method": {"name": "r²SCAN with spin–orbit coupling", "program": "dft", "known_error": "In our tests on 11 semiconductors with no atom heavier than tellurium, r²SCAN's split-off energies were typically 5% under the measured ones (in Carrier and Wei, arXiv:cond-mat/0403409), while its gaps are usually too narrow, and its spin splittings have had only one test against measurement (Sakano et al., arXiv:1205.3005)."}, "notes": ["The bands, and so the gap, were made self-consistent with spin–orbit coupling, with no atom moved.", "The crystal has an inversion, which with time reversal keeps every level twofold, so no band's spins are split.", "The remaining notes are on the crystal's structure and ground state.", "The gap of a halide in r²SCAN is typically 25 to 35% too narrow, by our tests."], "values": {"r²SCAN_gap_without_the_coupling_eV": 7.58, "r²SCAN_gap_with_the_coupling_eV": 7.52, "valence_top_at": "Γ", "conduction_bottom_at": "L", "valence_split_off_energy_eV": 0.031, "valence_spin_splitting_meV": 0, "valence_spin_splitting_coefficient_α_eV_Å": 0, "conduction_spin_splitting_meV": 0, "conduction_spin_splitting_coefficient_α_eV_Å": 0}, "structure": {"cell": {"a": 8.708}, "sites": [["La", "4a", 0, 0, 0], ["Sc", "4b", 0.5, 0.5, 0.5], ["F", "24e", 0.2682, 0, 0]], "relaxed_in": "r²SCAN", "starting_structure": "a calculated one from the Alexandria database"}, "ground_state": {"method": "r²SCAN", "program": "dft", "energy_above_hull_meV_per_atom": 98, "magnetic_order": "none"}, "notes_on_the_results": {"notes": ["Without the coupling, the valence edge at Γ is a threefold level. With it, the edge there is fourfold, counting spins, and a twofold level lies 31 meV lower, which is the split-off energy.", "Without the coupling, the conduction edge isn't a threefold level that lies clear of the other bands, so it gets no split-off energy."]}, "run_times": {"this_property": ["r²SCAN+SOC single point with band energies (8 atoms, 4×4×4 k-mesh, with a search for the band edges over many further k-points): 6 s on 16 vCPUs (AMD EPYC)."]}}